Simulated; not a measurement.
{"formula": "La3Nb2N6", "space_group": "I4/mmm", "property": "electron–phonon coupling and superconductivity", "method": {"name": "An attempt at harmonic phonons and their coupling to the electrons by linear response in r²SCAN, without spin–orbit coupling, and then at the isotropic Eliashberg equations, with an assumed μ* of 0.13, the conventional value (arXiv:cond-mat/9604124), which we take at the phonons' root mean square energy", "program": "dft"}, "notes": ["The DFT code relaxed the crystal again in r²SCAN, where its volume is the same. Linear response gave its harmonic phonons and their coupling to the electrons, on a mesh that stands for a supercell 12 Å wide. The electrons' smearing of 0.4 eV, with which the phonons were calculated, can hide a weak charge-density wave. For the sums over the Fermi surface, the phonons and their coupling were interpolated onto a much denser mesh."], "caution": "Some of these results are doubtful; see the notes after them.", "values": {"electron_phonon_coupling_lambda": null, "superconducting_temperature_K": null}, "structure": {"cell": {"a": 4.077, "c": 20.146}, "sites": [["La", "2a", 0, 0, 0], ["La", "4e", 0, 0, 0.1798], ["Nb", "4e", 0, 0, 0.3982], ["N", "4e", 0, 0, 0.3019], ["N", "8g", 0, 0.5, 0.0853]], "relaxed_in": "r²SCAN", "starting_structure": "a measured one from the Crystallography Open Database"}, "ground_state": {"method": "r²SCAN", "program": "dft", "energy_above_hull_meV_per_atom": 0, "magnetic_order": "none"}, "notes_on_the_results": {"notes": ["No value is given. Its Fermi surface has features that are too fine for the mesh. There were 2 runs, in which the phonons' mesh, the k-points and the Fermi surface's mesh stood for supercells of the following widths. At 12, 37 and 98 Å, the Fermi surface wasn't well resolved, and λ was 0.39. At 12, 37 and 147 Å, the same happened. No larger mesh was tried, by our limits on a calculation's memory and time.", "The run's numbers follow all the same. They may be far off.", "Coupling: λ = 0.39, with 0.15 states per eV per atom at r²SCAN's Fermi level. The density of states is averaged over much less than 0.1 eV, and a mean over that range differs from it. The phonons that couple have a logarithmic mean of 26.0 meV and a root mean square of 39.1 meV, so λ⟨ω²⟩ = 600 meV². That product goes inversely as the mass of the atoms that move, so it weighs light atoms most, and compares the strength of scattering only between crystals of like masses. The highest phonon is 104.4 meV.", "Phonons under 26.5 meV give half of λ. By wavevector, the 35% of the zone that couples most strongly gives half. The three lowest of the 33 branches give 13%. By the atoms that move, La gives 0.13, Nb gives 0.06 and N gives 0.20.", "Transition: the isotropic Eliashberg equations give 0.38 K with an assumed repulsion of μ* = 0.13 at the phonons' root mean square energy, 0.93 K with 0.10 and 0.12 K with 0.16. McMillan's formula gives 0.48 K, and Allen and Dynes's 0.49 K.", "The anisotropic equations, which let the gap vary over the Fermi surface as it can in a clean crystal, and follow the density of states away from the Fermi level, give 0.25 K. At a quarter of that temperature, the middle 90% of the states at the Fermi level have gaps of 0.030 to 0.045 meV, a spread of 43% of their mean. With a transition under 1 K, that spread is unsure, and isn't among the values.", "The coupling makes the electrons 1 + λ = 1.39 times as heavy, and with that their heat capacity over the temperature is γ = 5.45 mJ/(mol K²) per formula unit. The bands alone give a plasma energy of E = 2.8 eV and a Fermi speed of v = 0.56 × 10⁶ m/s, in the mean over directions. Without defects, the London penetration depth is then ħc√(1 + λ)/E = 82 nm. Mitrović's fit gives a superconducting gap of Δ = 0.0573 meV for the isotropic transition, and so a coherence length of ħv/(πΔ(1 + λ)) = 1460 nm.", "With an eighth of the points on the mesh for the Fermi surface, λ comes out within 1%, and the transition within 0.1 K. The density of states on the mesh for the Fermi surface is 16% below the converged one, so λ is probably about as much too low. The figure that is given for the states at the Fermi level is the converged one, and not the mesh's. These numbers are from the run at 12, 37 and 147 Å. The phonons were calculated directly at none of the wavevectors that would double the primitive cell, so an instability there could be missed."], "on_the_method": {"known_error": "In our tests on 39 superconductors it gave 0.3 to 5.5 times the measured transition temperature, and typically 1.3 times, on 20 its λ was typically 1.5 times the value inferred from experiment, and a few metals that hardly superconduct, or don't, got transitions of up to 12 K. Those runs had passed the checks that this one failed."}}, "run_times": {"this_property": ["r²SCAN single point, 2 runs (11 atoms): 12 s (64 k-points) and 24 s (576 k-points) on 4 vCPUs (Intel Xeon).", "r²SCAN relaxation, 2 runs (11 atoms): 5 s (243 k-points, 6 steps) and 9 s (576 k-points, 5 steps) on 16 vCPUs (AMD EPYC).", "r²SCAN DFPT electron–phonon coupling with its ground state, Boltzmann resistivity and Eliashberg equations, 2 runs (11 atoms, 243 k-points, 9-point q-mesh): 27 min (4,608-point fine k- and q-mesh) and 28 min (15,552-point fine k- and q-mesh) on 60 vCPUs (Intel Xeon).", "Together these used 55 vCPU-hours."]}}